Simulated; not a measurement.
{"material": "amorphous SiO₂/largely crystalline HfO₂ with an oxide layer of 75% Mo and 25% Ba", "family": "dipole layers between amorphous silica and largely crystalline hafnia", "design": {"dopant": "Mo", "codopant": "Ba", "share": 25}, "added_cations_1e14_per_cm2": {"Ba": 1.81, "Mo": 5.44}, "method": "Learned potentials made this structure. NEP89 quenched the two films, and PET-MAD relaxed them, and then, with every mass set to 25 u, melted the middle of the stack at 5000 K, held it at 3200 K for 4.5 ps, cooled it to 1400 K in 9 ps and then to 100 K, and relaxed it. r²SCAN at 500 eV (PAW, Γ point, dipole correction) then relaxed it for up to 12 steps, towards 0.12 eV/Å. Atoms tagged 0 stayed where the potentials put them, and those tagged 2 moved as one body. The undoped stacks' and crystalline oxides' values were calculated beforehand in the DFT code, with the same PAW files. A threshold shift is the vacuum step of a blank, which is the same stack with a layer of HfO₂, less this stack's.", "check_against_measurements": "This method missed its check: for six elements, differences between mean shifts were 0.32 V off, where 0.25 was allowed and predicting no change gives 0.44. That supports a large change's direction, and not its size. The other quantities are unchecked. No measured shift was compared for Ba. No measured shift was compared for Mo.", "limits": "There is no silicon channel, gate metal or fixed charge, and the layer was put at the interface by hand. The potentials have no explicit long-range electrostatics. PET-MAD's energies favour large dipoles more than r²SCAN's do, so it probably exaggerates differences between layers. The slab's free faces can set its gap. The melt's height is fixed by an assumed volume for each oxide, which the added thickness mostly repeats.", "note": "This is one small glass. Its step scatters from glass to glass by 0.6 to 1.2 V, depending on the layer, so only the mean of many is a prediction. A state's shares are as the DFT code divides it among the atoms, and another division would give other shares.", "zero_of_the_shifts": "The blank only adds HfO₂ to HfO₂, which should shift nothing, yet its vacuum step lies 0.26 ± 0.05 V from that of the stack with no layer, for an unknown cause. So the zero of these shifts is unsure by about that much, and those from the blank were mostly more negative than the measured ones.", "threshold_shift_of_all_cells_V": {"mean": -0.727, "standard_error": 0.089, "cells": 125, "mean_from_the_stack_with_no_layer": -0.458}, "r2SCAN": {"vacuum_step_hafnia_less_silica_eV": -1.738, "slab_gap_eV": 1.307, "highest_filled_state_shares": {"O": 0.95, "Si": 0.04, "Hf": 0.0, "Mo": 0.0, "Ba": 0.01}, "lowest_empty_state_shares": {"O": 0.39, "Si": 0.01, "Hf": 0.01, "Mo": 0.58, "Ba": 0.0}, "threshold_shift_V": 0.731, "largest_force_left_eV_per_angstrom": 0.118, "dopants": {"Ba": {"effective_coordination_number": 6.1, "oxygen_bond_angstrom": 2.728, "share_of_its_oxygens_on_Si": 0.53, "share_of_its_oxygens_on_Hf": 0.27}, "Mo": {"effective_coordination_number": 3.83, "oxygen_bond_angstrom": 1.78, "share_of_its_oxygens_on_Si": 0.17, "share_of_its_oxygens_on_Hf": 0.43}}, "Si_O_Si_bridges": 44, "oxygens_on_one_Si": 8, "O_O_bonds": 0}, "structure_from_the_learned_potentials": {"cell_angstrom": [10.5, 10.5, 30.0], "elements": "O Si O Si O O O O O O Si O Si O O O O Si O Si O O O Si O O Si O O O O Si Si Si O O Si O Si O O O O O O O Si Si Si O Si O Si Si O Si O O O O Si O Si Si O O O O O O Si O O Hf O O Hf Hf Hf Hf O Hf O O Hf O Hf Hf Hf Hf O Hf O O O Hf O O Hf Hf O O O O O O O O O O O Hf Hf O O O O O Hf O Hf Hf O Hf Hf O O O Hf O O O O O O O Hf O O O O O O O O O O O O O O Mo O O O O O O O Mo Mo Ba Ba O O Mo O O Mo O Mo O", "tags": "0111001110100100101001000110011000001110001100011101000001111011111110112112122221121222211112211221122221221212112122212112111222211211111212111111111111111111111111111111", "positions_angstrom": [[3.092, 1.121, 7.372], [0.469, 7.019, 11.782], [5.332, 5.978, 9.616], [6.066, 9.04, 10.626], [2.183, 6.984, 5.581], [3.866, 6.94, 7.621], [1.675, 2.286, 9.266], [10.481, 6.92, 10.281], [4.349, 1.153, 10.469], [9.058, 6.115, 8.29], [3.443, 10.285, 10.494], [5.565, 9.463, 7.214], [1.804, 0.98, 8.337], [1.606, 5.97, 12.18], [3.583, 2.873, 5.558], [0.832, 9.074, 6.219], [0.329, 4.489, 9.152], [8.568, 6.41, 6.78], [2.236, 10.293, 9.415], [7.041, 9.083, 7.775], [3.903, 4.361, 7.855], [2.781, 8.466, 14.242], [1.005, 6.893, 7.892], [4.42, 4.039, 6.341], [9.868, 6.897, 5.89], [6.344, 7.721, 11.514], [5.909, 1.332, 10.896], [9.535, 0.22, 5.211], [8.294, 2.97, 7.841], [9.663, 2.075, 9.718], [4.493, 9.073, 10.19], [8.001, 0.454, 5.744], [0.483, 0.132, 5.946], [3.167, 1.306, 5.767], [6.786, 10.088, 5.006], [8.024, 4.979, 6.157], [2.973, 5.435, 11.487], [6.358, 5.216, 11.977], [7.056, 3.78, 12.066], [7.524, 7.674, 7.022], [7.779, 2.079, 5.565], [0.487, 0.898, 7.393], [7.049, 8.96, 9.36], [9.692, 6.72, 12.783], [7.997, 10.326, 7.273], [5.934, 3.531, 6.547], [3.774, 6.914, 5.977], [8.189, 2.623, 9.446], [0.451, 3.079, 9.999], [2.938, 10.154, 12.061], [7.532, 3.424, 6.489], [4.105, 6.584, 11.914], [3.947, 5.738, 8.728], [5.308, 9.598, 5.617], [4.627, 8.132, 5.265], [0.841, 7.464, 6.368], [4.285, 0.281, 5.199], [6.888, 1.64, 9.633], [6.354, 10.37, 11.509], [0.971, 8.503, 12.151], [1.997, 9.299, 13.106], [4.343, 5.45, 5.513], [0.043, 6.048, 8.92], [5.532, 6.331, 11.198], [7.961, 3.702, 10.704], [4.725, 4.444, 17.578], [0.583, 3.301, 11.538], [2.786, 5.705, 9.853], [1.134, 10.426, 13.924], [1.712, 0.873, 5.134], [7.118, 4.737, 14.915], [6.092, 2.47, 12.021], [3.74, 3.159, 22.987], [8.804, 6.852, 20.831], [9.434, 10.056, 16.956], [8.941, 8.405, 24.942], [6.734, 5.278, 18.233], [10.238, 3.154, 24.57], [2.326, 8.406, 23.469], [4.99, 3.154, 24.572], [6.461, 10.154, 23.18], [5.375, 2.988, 20.97], [0.23, 7.653, 15.124], [8.99, 6.653, 22.984], [6.668, 10.053, 20.674], [8.94, 1.407, 24.942], [10.237, 6.654, 24.57], [10.239, 10.153, 24.571], [7.574, 1.404, 23.466], [2.051, 7.91, 16.221], [3.848, 3.072, 19.789], [1.989, 3.135, 20.219], [2.46, 4.909, 21.243], [8.99, 10.153, 22.984], [3.692, 8.407, 24.945], [4.94, 8.038, 18.494], [3.39, 3.407, 15.399], [3.691, 4.911, 24.946], [2.325, 4.907, 23.47], [4.117, 6.299, 20.979], [1.304, 9.891, 19.675], [0.882, 4.904, 24.992], [3.691, 1.408, 24.944], [8.941, 4.906, 24.943], [1.212, 6.656, 23.181], [8.926, 10.07, 14.31], [8.991, 3.155, 22.983], [6.134, 8.404, 24.99], [7.501, 1.548, 21.348], [6.463, 3.154, 23.181], [6.489, 9.479, 18.715], [4.989, 10.154, 24.571], [10.216, 10.467, 20.781], [2.924, 6.074, 15.905], [6.133, 1.404, 24.993], [7.542, 1.602, 17.718], [1.212, 3.155, 23.183], [1.212, 10.156, 23.182], [7.576, 4.904, 23.466], [10.193, 8.405, 20.979], [2.324, 1.406, 23.47], [1.318, 7.804, 19.784], [7.56, 8.368, 21.379], [7.574, 8.405, 23.467], [3.416, 10.161, 20.843], [9.245, 3.928, 18.812], [1.425, 9.928, 16.549], [3.74, 10.156, 22.986], [4.988, 6.654, 24.57], [6.461, 6.654, 23.179], [3.741, 6.657, 22.986], [8.214, 4.954, 21.373], [4.998, 8.748, 20.664], [0.883, 8.405, 24.994], [5.666, 6.398, 19.596], [8.622, 10.36, 19.676], [8.608, 3.126, 20.657], [0.928, 7.311, 17.846], [10.38, 2.097, 20.587], [0.883, 1.404, 24.994], [5.101, 0.864, 20.951], [6.133, 4.903, 24.992], [2.329, 1.368, 21.343], [2.53, 8.339, 21.408], [5.519, 5.197, 14.722], [9.896, 5.538, 16.619], [0.271, 4.831, 14.38], [7.589, 3.81, 13.644], [3.73, 1.017, 16.369], [5.226, 4.834, 21.607], [3.217, 7.118, 19.26], [9.833, 6.217, 14.549], [0.125, 6.123, 20.08], [7.968, 6.157, 14.752], [3.483, 4.032, 11.926], [1.967, 1.771, 18.358], [1.298, 4.39, 18.537], [10.213, 1.764, 15.329], [5.921, 6.872, 17.13], [2.704, 0.403, 17.549], [10.282, 5.3, 18.313], [2.052, 2.503, 13.2], [5.523, 8.177, 14.73], [6.812, 10.001, 16.162], [8.395, 6.352, 18.866], [7.736, 10.439, 17.565], [3.793, 8.572, 16.851], [3.804, 10.143, 18.82], [4.167, 4.795, 15.972], [7.249, 4.318, 16.444], [10.244, 0.072, 15.249], [6.76, 3.565, 19.627]]}, "structure_after_r2SCAN": {"cell_angstrom": [10.5, 10.5, 30.0], "elements": "O Si O Si O O O O O O Si O Si O O O O Si O Si O O O Si O O Si O O O O Si Si Si O O Si O Si O O O O O O O Si Si Si O Si O Si Si O Si O O O O Si O Si Si O O O O O O Si O O Hf O O Hf Hf Hf Hf O Hf O O Hf O Hf Hf Hf Hf O Hf O O O Hf O O Hf Hf O O O O O O O O O O O Hf Hf O O O O O Hf O Hf Hf O Hf Hf O O O Hf O O O O O O O Hf O O O O O O O O O O O O O O Mo O O O O O O O Mo Mo Ba Ba O O Mo O O Mo O Mo O", "tags": "0111001110100100101001000110011000001110001100011101000001111011111110112112122221121222211112211221122221221212112122212112111222211211111212111111111111111111111111111111", "positions_angstrom": [[3.092, 1.121, 7.372], [0.455, 7.011, 11.734], [5.35, 5.953, 9.592], [6.074, 8.995, 10.599], [2.183, 6.984, 5.581], [3.866, 6.94, 7.621], [1.707, 2.246, 9.318], [10.513, 6.8, 10.243], [4.371, 1.082, 10.322], [9.058, 6.115, 8.29], [3.466, 10.219, 10.387], [5.565, 9.463, 7.214], [1.804, 0.98, 8.337], [1.658, 6.077, 12.22], [3.583, 2.873, 5.558], [0.832, 9.074, 6.219], [0.371, 4.425, 8.925], [8.568, 6.41, 6.78], [2.23, 10.235, 9.346], [7.041, 9.083, 7.775], [3.903, 4.361, 7.855], [2.706, 8.36, 14.053], [1.005, 6.893, 7.892], [4.42, 4.039, 6.341], [9.868, 6.897, 5.89], [6.363, 7.682, 11.494], [5.906, 1.272, 10.815], [9.535, 0.22, 5.211], [8.294, 2.97, 7.841], [9.699, 2.045, 9.691], [4.514, 8.993, 10.119], [8.001, 0.454, 5.744], [0.483, 0.132, 5.946], [3.167, 1.306, 5.767], [6.786, 10.088, 5.006], [8.024, 4.979, 6.157], [2.973, 5.428, 11.521], [6.417, 5.172, 11.94], [7.065, 3.705, 11.974], [7.524, 7.674, 7.022], [7.779, 2.079, 5.565], [0.487, 0.898, 7.393], [7.083, 8.936, 9.357], [9.638, 6.684, 12.665], [7.997, 10.326, 7.273], [5.934, 3.531, 6.547], [3.774, 6.914, 5.977], [8.211, 2.552, 9.408], [0.455, 3.11, 9.911], [2.963, 10.087, 11.945], [7.532, 3.424, 6.489], [4.173, 6.519, 11.937], [3.947, 5.738, 8.728], [5.308, 9.598, 5.617], [4.627, 8.132, 5.265], [0.841, 7.464, 6.368], [4.285, 0.281, 5.199], [6.943, 1.534, 9.591], [6.32, 10.328, 11.487], [0.866, 8.54, 12.034], [1.966, 9.281, 12.955], [4.343, 5.45, 5.513], [0.055, 5.995, 8.859], [5.576, 6.281, 11.167], [7.96, 3.653, 10.622], [4.763, 4.27, 17.424], [0.523, 3.529, 11.415], [2.811, 5.685, 9.882], [1.183, 10.449, 13.784], [1.712, 0.873, 5.134], [7.137, 4.541, 14.786], [6.043, 2.447, 11.903], [3.788, 3.002, 22.722], [8.839, 6.699, 20.571], [9.443, 9.921, 16.744], [8.988, 8.248, 24.677], [6.763, 5.125, 18.036], [10.285, 2.997, 24.305], [2.374, 8.25, 23.204], [5.037, 2.998, 24.306], [6.508, 9.998, 22.914], [5.397, 2.826, 20.729], [0.163, 7.542, 14.979], [9.037, 6.497, 22.719], [6.71, 9.895, 20.42], [8.988, 1.25, 24.676], [10.285, 6.497, 24.304], [10.286, 9.997, 24.306], [7.622, 1.248, 23.201], [2.015, 7.766, 15.974], [3.881, 2.899, 19.543], [2.021, 2.977, 19.939], [2.487, 4.746, 20.978], [9.037, 9.996, 22.719], [3.739, 8.251, 24.68], [4.944, 7.883, 18.24], [3.195, 3.276, 15.384], [3.738, 4.754, 24.681], [2.372, 4.751, 23.205], [4.156, 6.15, 20.723], [1.357, 9.715, 19.382], [0.929, 4.748, 24.727], [3.738, 1.251, 24.679], [8.988, 4.749, 24.677], [1.26, 6.5, 22.916], [8.998, 10.004, 14.082], [9.038, 2.998, 22.718], [6.182, 8.247, 24.725], [7.55, 1.388, 21.091], [6.51, 2.997, 22.916], [6.545, 9.25, 18.474], [5.036, 9.997, 24.306], [10.261, 10.323, 20.47], [3.024, 6.002, 15.71], [6.181, 1.247, 24.727], [7.381, 1.36, 17.372], [1.259, 2.998, 22.917], [1.26, 10.0, 22.917], [7.623, 4.748, 23.201], [10.211, 8.273, 20.697], [2.372, 1.249, 23.205], [1.344, 7.642, 19.546], [7.6, 8.215, 21.118], [7.622, 8.248, 23.202], [3.458, 10.017, 20.572], [9.28, 3.804, 18.601], [1.423, 9.778, 16.324], [3.788, 9.999, 22.721], [5.036, 6.497, 24.305], [6.508, 6.497, 22.914], [3.788, 6.501, 22.721], [8.236, 4.802, 21.111], [5.032, 8.595, 20.417], [0.93, 8.248, 24.729], [5.71, 6.27, 19.369], [8.649, 10.238, 19.395], [8.645, 2.972, 20.404], [0.929, 7.092, 17.624], [10.425, 1.949, 20.301], [0.93, 1.247, 24.729], [5.146, 0.706, 20.71], [6.181, 4.747, 24.727], [2.355, 1.203, 21.079], [2.568, 8.176, 21.144], [5.512, 4.848, 14.587], [9.893, 5.371, 16.398], [0.226, 4.734, 14.161], [7.656, 3.649, 13.52], [3.795, 0.801, 16.036], [5.246, 4.676, 21.352], [3.244, 6.951, 19.004], [9.772, 6.099, 14.402], [0.162, 5.956, 19.864], [7.903, 6.009, 14.6], [3.409, 4.018, 12.015], [2.084, 1.56, 18.069], [1.329, 4.213, 18.284], [10.176, 1.707, 15.18], [5.874, 6.683, 16.881], [2.806, 0.188, 17.251], [10.33, 5.165, 18.084], [1.804, 2.561, 13.173], [5.428, 7.901, 14.444], [6.836, 9.655, 15.873], [8.43, 6.226, 18.611], [7.7, 10.21, 17.267], [3.72, 8.501, 16.659], [3.917, 10.019, 18.579], [4.142, 4.604, 15.841], [7.335, 4.145, 16.308], [10.26, 0.015, 15.083], [6.79, 3.407, 19.392]]}, "run_times": ["melt and quench of 2 cells with the learned potential PET-MAD, 64 runs (172 atoms): 2,215 to 5,011 s each on 4 vCPUs (AMD EPYC, Intel Xeon).", "r²SCAN relaxation, 128 runs (172 atoms): 112 to 2,247 s each on 16 vCPUs (AMD EPYC, Intel Xeon).", "HSE06 single point, 4 runs (172 atoms): 556 to 752 s each on 16 vCPUs (AMD EPYC, Intel Xeon)."]}